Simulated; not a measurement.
{"formula": "Zn2GaV3O8", "space_group": "R-3", "property": "magnetocrystalline anisotropy and orbital moments", "method": {"name": "r²SCAN with spin–orbit coupling, in the projected form, by second variation, without the spins' canting", "program": "dft", "known_error": "Our tests hardly cover such a crystal, and so don't give its error. r²SCAN has no unique form for spins that can tilt. On 60 random magnets with small cells, in the DFT code but with older PAW data and coarser k-meshes, the spin–orbit part in its multicollinear form, which we trust less, differed from the projected form's by a median of 21%, and had the other sign for 6."}, "notes": ["Spin–orbit coupling is added to the collinear state by second variation. In r²SCAN the spin moments within atomic spheres are V ±1.51 μB. This calculation leaves out the U, so its moments and gap differ from the ground state's. Without spin–orbit coupling, and on a rough k-mesh, the gap is about 0.8 eV.", "The remaining notes are on the crystal's structure and ground state.", "In our tests on oxides, the gap in r²SCAN with a U missed measured ones by 0.5 eV on average, and was about as often too wide as too narrow.", "r²SCAN+U can choose the wrong magnetic order, or give one to a crystal that really has none.", "With a U, an order of the d orbitals can distort a crystal far more than it really does."], "caution": "Some of these results are doubtful; see the notes after them.", "values": {"anisotropy_constant_MJ_per_m3": -0.11, "anisotropy_energy_meV_per_magnetic_atom": -0.034, "easy_plane_at_right_angles_to": "c", "direction_is_clear_of_the_known_error": false, "orbital_moments_μB": {"spins along c": {"V": -0.027}, "spins along a": {"V": -0.025}}}, "structure": {"cell": {"a": 5.915, "c": 14.672}, "sites": [["Zn", "6c", 0, 0, 0.3744], ["Ga", "3a", 0, 0, 0], ["V", "9d", 0.5, 0, 0.5], ["O", "6c", 0, 0, 0.2387], ["O", "18f", 0.0298, 0.5068, 0.7513]], "relaxed_in": "r²SCAN+U (U = 1 eV on V)", "starting_structure": "a guess, made by putting other elements into another crystal's structure, and relaxing or resizing it with learned potentials"}, "ground_state": {"method": "r²SCAN+U", "program": "dft", "energy_above_hull_meV_per_atom": 8, "magnetic_order": "antiferromagnetic"}, "notes_on_the_results": {"notes": ["In the calculated order, spins are parallel out to 5.12 Å, and opposed in all of the V–V pairs at 5.18 Å and in none at 5.91 Å. The real crystal's pattern can be another.", "These values may be far off, even in sign, since it is an insulator whose V has 2 of one spin's d orbitals, and none of the other's, over 80% full.", "The spins come out lying in the plane at right angles to c. Along c they cost 0.0336 meV per magnetic atom more, so K = −0.109 MJ/m³. K is less than semilocal functionals usually miss by in an insulator, so which direction is easier isn't settled.", "In meV per magnetic atom, the energy along a less that along c is made of +0.011 from spin–orbit coupling in second variation and −0.045 from the dipolar fields between the atoms (without a sample's shape). Half the change in each element's spin–orbit energy is Zn −0.001, Ga +0.000, V +0.010, O +0.002. That splits what two elements cause together equally between them, and would add up to the first part if second order were exact.", "Orbital moments are means over a site's atoms, projected on orthogonalised (Löwdin) atomic orbitals, in second variation, and positive where parallel to the atom's spin.", "The dipolar part is summed over the spin density of the run without spin–orbit coupling. It leaves out each atom's field on itself, taking an atom to be all the points that lie nearest to it. With touching spheres as the atoms, it would be −0.044 meV per magnetic atom, in place of −0.045.", "In its projected form, r²SCAN sees the spin density only along the direction that is being tested, so a tilt of the spins away from that direction has no exchange field. Symmetry lets the spins cant when they lie along some of these directions. The projected form leaves out the energy of that canting, which can exceed the whole anisotropy, and reverse its sign. Second variation in the multicollinear form, which includes canting but can also give an ion a false anisotropy, above all one of spin ½, would make the whole energy along a less that along c −0.048 meV per magnetic atom, in place of −0.034.", "The finest k-mesh has 512 points, with a smearing of 0.05 eV. The directions are compared by their free energies at that smearing. The PAW data and the cutoff, of 594 eV, are the defaults of the DFT code.", "The anisotropy is for 0 K, and includes the dipolar energy. We haven't tested the orbital moments against measurements. The anisotropy belongs to the distorted crystal, and can be quite different in space group R-3m, with which the relaxation began.", "The remaining notes are on the crystal's structure and ground state.", "The crystal's structure is within 0.1 Å of space group R-3m.", "The crystal's relaxation began in space group R-3m with 14 atoms in the primitive cell, and didn't keep that symmetry."]}, "run_times": {"this_property": ["r²SCAN single point, 2 runs (28 atoms, spin-polarised): 46 s (32 k-points) and 54 s (64 k-points) on 4 vCPUs (Intel Xeon).", "NumPy and SciPy, dipolar sum over the spin density: 30 s on 4 vCPUs (Intel Xeon).", "r²SCAN single point with force-theorem magnetic anisotropy, continued from the converged state, 3 runs (28 atoms, 64 k-points, spin-polarised): from 3.0 min to 14 min (512-point k-mesh for the non-self-consistent bands) on 4 vCPUs (Intel Xeon), summing to 28 min.", "Together these used 2.0 vCPU-hours."]}}